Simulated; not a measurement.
{"formula": "La2RuIn", "space_group": "Amm2", "property": "Bader charges", "method": {"name": "r²SCAN, with Bader's analysis of the density", "program": "our DFT code", "known_error": "In our tests on over 100 crystals, our DFT code's and VASP's mean charges of an element differed by 0.01 e in the median, and by about 0.3 e at most, in perchlorates, where our DFT code's match a calculation with all the electrons."}, "notes": ["Sites are numbered by element in the order of the structure's list, and are given only where an element's atoms differ by 0.05 e or more.", "A Bader charge is not an oxidation state: in a salt it's usually smaller, and in an alloy it also counts how the atoms share the space.", "Our own script averages the atoms' charges, and gives any maximum of the density on a bond between two like atoms of a non-metal or metalloid to those atoms.", "Electrons between the atoms, as in an electride, count as an atom's unless the density has a maximum there."], "structure": {"cell": {"a": 3.933, "b": 4.963, "c": 11.426}, "sites": [["La", "2a", 0, 0, 0], ["La", "2b", 0.5, 0, 0.3119], ["Ru", "2a", 0, 0, 0.7948], ["In", "2b", 0.5, 0, 0.6135]], "relaxed_in": "r²SCAN", "starting_structure": "a calculated one from the Alexandria database"}, "values": {"mean_charges_e": {"La": 1.09, "Ru": -1.25, "In": -0.93}, "charges_of_unlike_sites_e": {"La1": 0.95, "La2": 1.23}, "mean_basin_volumes_Å3": {"La": 25.9, "Ru": 27.3, "In": 32.3}}, "ground_state": {"method": "r²SCAN", "program": "our DFT code", "energy_above_hull_meV_per_atom": 69, "magnetic_order": "none"}, "notes_on_the_results": {"notes": ["The remaining notes are on the crystal's structure and ground state.", "Another structure of this formula, one built by analogy with a form of Ce₂RuAl, in space group P6_3cm, lies 44 meV per atom below the crystal."]}, "run_times": {"this_property": ["Our DFT code, r²SCAN single point with Bader charges (4 atoms, 1,920 k-points): 86 s on 4 vCPUs (Intel Xeon)."]}}